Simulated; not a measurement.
{"formula": "CsBa2CoO4", "space_group": "Cmcm", "property": "effective masses", "method": {"name": "r²SCAN+U without spin–orbit coupling or phonons, as the bare bands' conductivity masses, averaged over each edge's carriers at 300 K", "program": "The DFT code and BoltzTraP2 26.3.1"}, "notes": ["A carrier's mass is the harmonic mean over directions.", "The distance to the next band is the least at one k-point, among the states within 0.1 eV of the edge.", "The masses are averaged over magnetic domains.", "The moments are held in their order, which a real crystal may have lost at 300 K. Another order, even of nearly the same energy, can halve or double a heavy mass.", "Values are capped at 50 mₑ. A heavier mass is only rough, and the interpolation's noise can make it far too light.", "These masses can depend strongly on the U, and with the same U two codes differed by a quarter in one of our tests. Real carriers in such a crystal may hop as small polarons, which are left out.", "The remaining notes are on the crystal's structure and ground state.", "In our tests on oxides, the gap in r²SCAN with a U missed measured ones by 0.5 eV on average, and was about as often too wide as too narrow.", "r²SCAN+U can choose the wrong magnetic order, or give one to a crystal that really has none."], "caution": "Some of these results are doubtful; see the notes after them.", "structure": {"cell": {"a": 3.717, "b": 13.67, "c": 12.953}, "sites": [["Cs", "4c", 0, 0.0791, 0.25], ["Ba", "8f", 0, 0.3711, 0.0406], ["Co", "4c", 0, 0.8015, 0.25], ["O", "4a", 0, 0, 0], ["O", "4c", 0, 0.3692, 0.25], ["O", "8f", 0, 0.2553, 0.625]], "relaxed_in": "r²SCAN+U (U = 2.3 eV on Co)", "starting_structure": "a calculated one from the Alexandria database"}, "values": {"electron_mass_mₑ": 36, "electron_masses_by_direction_mₑ": {"along c": 27, "along a": 29, "along b": "over 50"}, "electron_density_of_states_mass_mₑ": 14, "effective_density_of_conduction_states_at_300_K_per_cm3": 1.3e+21, "distance_to_the_next_conduction_band_of_its_spin_eV": 0.0, "hole_mass_mₑ": 5.1, "hole_masses_by_direction_mₑ": {"along a": 2.2, "along c": 9.6, "along b": 45}, "hole_density_of_states_mass_mₑ": 7.9, "effective_density_of_valence_states_at_300_K_per_cm3": 5.6e+20, "distance_to_the_next_valence_band_of_its_spin_eV": 0.0}, "ground_state": {"method": "r²SCAN+U", "program": "dft", "energy_above_hull_meV_per_atom": 45, "magnetic_order": "antiferromagnetic"}, "notes_on_the_results": {"notes": ["Electrons: 27.3 mₑ along c, 29.0 along a and 78 along b, with a harmonic mean of 35.8. Their density-of-states mass, with all bands and valleys, is 13.9 mₑ. At the edge's own wavevector, the next band of its spin lies 0.04 eV higher. Among the states within 0.1 eV of the edge, that vertical distance falls to zero.", "The gap of these bands, 1.57 eV, is well under HSE06's, 2.93, but HSE06 can overstate the gaps of such compounds, so either may be the nearer.", "The magnetic cell is twice as large as the crystal's primitive cell. That folds the bands, so the next band can be the same one, brought from another wavevector."], "on_the_method": {"known_error": "We have no test on magnets or on bands as narrow as its electrons' and holes', whose masses depend strongly on the functional and the U, and whose real carriers often hop as small polarons."}}, "run_times": {"this_property": ["r²SCAN+U single point with band energies, 5 runs (32 atoms, 90 k-points, spin-polarised): from 72 s (bands at 138 k-points) to 6.0 min (bands at 320 k-points) on 16 vCPUs, summing to 18 min.", "BoltzTraP2, band interpolation and Boltzmann transport (32 atoms, 24 bands, 353 irreducible k-points): 6 s on 4 vCPUs (Intel Xeon).", "Together these used 4.7 vCPU-hours."]}}